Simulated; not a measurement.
{"formula": "Fe3O2F2", "space_group": "Pmma", "property": "orbital make-up of the electronic states", "method": {"name": "r²SCAN+U (U = 2.5 eV on Fe), with Löwdin's projections of the states", "program": "our DFT code", "known_error": "In our tests on eleven compounds of Cr to Ni, VASP's U, which acts on other orbitals than our DFT code's, gave the d states 1 to 9 points more of the valence edge, in one made the lowest empty state another band's, and moved the d states' centre up by up to 0.4 eV and the anion's p down by up to 0.6 in the five where those were compared, while another choice of orbitals often changes a share by 10 to 60% of itself."}, "notes": ["Our DFT code projects the states on free atoms' orbitals, made orthogonal by Löwdin's method, and our own script averages over energy, so counts and shares are approximate.", "A shell's centre is the mean energy of the middle 80% of its filled states, over all its element's atoms, and its marks are the means around their 10% and 90% points. Its count includes its share of the bonds, so a formally empty shell has one too.", "What a shell has below the lowest energy that is counted, as in the 2s bands of N, O and F, is left out, so its count can be short.", "Energies are from the valence-band top, and states are counted down to −12 eV. A shell may have gaps between its marks, so its centre is a mean and needn't be a level. Weight in a distant band can pull a mark far out, and the centre too.", "The U lowers the filled states of the shell that it acts on and raises the empty ones, so these figures depend on its size.", "The shares of the highest filled and the lowest empty state are means over any states that are degenerate with them. Those within 0.3 eV can differ, since a flatter band nearby can outweigh that state.", "The remaining notes are on the crystal's structure and ground state.", "In our tests on oxides, the gap in r²SCAN with a U missed measured ones by 0.5 eV on average, and was about as often too wide as too narrow.", "r²SCAN+U can choose the wrong magnetic order, or give one to a crystal that really has none."], "caution": "Some of these results are doubtful; see the notes after them.", "structure": {"cell": {"a": 6.291, "b": 3.193, "c": 8.355}, "sites": [["Fe", "2a", 0, 0, 0], ["Fe", "2e", 0.25, 0, 0.3183], ["Fe", "2f", 0.25, 0.5, 0.7296], ["O", "4i", 0.0349, 0, 0.7683], ["F", "2f", 0.25, 0.5, 0.0172], ["F", "2f", 0.25, 0.5, 0.4783]], "relaxed_in": "r²SCAN+U (U = 2.5 eV on Fe)", "starting_structure": "a calculated one from the Materials Project"}, "values": {"filled_shells": {"Fe 3d": {"electrons_per_atom": 6.2, "centre_eV": -3.79, "lower_mark_eV": -6.7, "upper_mark_eV": -0.9}, "O 2p": {"electrons_per_atom": 5.3, "centre_eV": -4.21, "lower_mark_eV": -6.6, "upper_mark_eV": -2.0}, "F 2p": {"electrons_per_atom": 5.7, "centre_eV": -6.37, "lower_mark_eV": -7.7, "upper_mark_eV": -3.8}}, "shares_within_0.3_eV_of_the_valence_band_top_percent": {"Fe 3d": 88, "O 2p": 9, "F 2p": 2, "the rest": 2}, "shares_within_0.3_eV_of_the_conduction_band_bottom_percent": {"Fe 3d": 27, "O 2p": 5, "F 2p": 3, "the rest": 65}, "shares_of_the_highest_filled_state_percent": {"Fe 3d": 84, "O 2p": 11, "F 2p": 1, "the rest": 3}, "shares_of_the_lowest_empty_state_percent": {"Fe 3d": 21, "O 2p": 4, "F 2p": 2, "the rest": 73}}, "ground_state": {"method": "r²SCAN+U", "program": "our DFT code", "energy_above_hull_meV_per_atom": 57, "magnetic_order": "ferrimagnetic"}, "notes_on_the_results": {"notes": ["The rest of the states lies in shells that aren't named, such as most elements' outer s, or in no orbital, as between the atoms. At the conduction-band bottom it is so large that the named shells are a poor description. Most metals' empty p shells aren't projected on, so their neighbours' counts and shares take in part of that weight.", "The remaining notes are on the crystal's structure and ground state.", "Another structure of this formula, one from the Materials Project in space group P2_1/c, lies 12 meV per atom below the crystal.", "The lowest calculated mixture of competing phases rests on the fitted energy of Fe, with which that metal's compounds are usually off by 0.1 eV for each of its atoms, and seldom by over 0.3. Alloys and other metal-rich compounds of Fe are left out in r²SCAN+U, and one of them might lower the mixture.", "In its magnetic order, a distortion strains the crystal by up to 0.3% and shifts atoms by up to 0.02 Å, which is averaged out in the structure that is given.", "The electrons with a U may settle in several states, and this is the lowest that a search found in this cell."]}, "run_times": {"this_property": ["Our DFT code, r²SCAN+U single point with density of states (14 atoms, 96 k-points, 1,071-point k-mesh for the density of states, spin-polarised): 54 s on 16 vCPUs (AMD EPYC)."]}}